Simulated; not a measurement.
{"material": "amorphous Ge₃₈Si₂₇Te₃₅", "nominal_atomic_percent": {"Ge": 38.0, "Si": 27.0, "Te": 35.0}, "how_its_cells_were_made": "A learned potential (a NEP) cooled 6 melts of about 100 atoms (starting temperature 1200 K) at 0.7 K/ps, under 0.3 GPa, and another, PET-MAD, annealed them. VASP, in r²SCAN+rVV10 without spin, then relaxed each glass's atoms and volume at 0 K. The melts were cooled under a load, which was chosen to bring six trial glasses near their measured densities. So fast a quench leaves more disorder than a real glass has, and the composition may really crystallise or unmix.", "cell": "Number 3 of 6. One cell's values scatter about the glass's.", "atoms_in_the_cell": {"Ge": 38, "Si": 27, "Te": 35}, "structure": {"method": "A learned potential's quench, last relaxed in r²SCAN+rVV10 by our DFT code.", "cubic_cell_side_angstrom": 14.011, "positions_angstrom": {"Ge": [[12.5, 11.24, 13.52], [8.91, 8.87, 0.51], [9.2, 5.21, 7.89], [8.22, 11.48, 9.37], [8.83, 7.8, 4.8], [4.69, 12.51, 0.44], [3.19, 4.97, 9.41], [2.02, 9.45, 7.52], [10.77, 5.11, 1.63], [10.0, 10.75, 13.12], [12.24, 4.43, 13.13], [1.07, 0.69, 12.9], [1.01, 11.76, 7.34], [5.47, 6.96, 2.65], [5.26, 3.76, 8.95], [9.89, 8.88, 2.81], [4.72, 11.91, 8.92], [2.33, 12.4, 9.41], [13.98, 12.64, 12.06], [4.43, 10.02, 7.38], [6.63, 12.78, 2.21], [13.29, 2.19, 7.77], [1.6, 5.22, 7.53], [6.53, 2.82, 1.11], [11.43, 8.46, 7.57], [1.01, 7.82, 9.17], [6.33, 7.81, 4.78], [13.22, 4.57, 7.3], [1.81, 11.08, 11.51], [13.5, 2.35, 13.91], [12.06, 10.12, 9.4], [4.81, 1.38, 9.5], [10.02, 5.74, 5.51], [3.12, 0.42, 0.24], [6.77, 5.4, 1.23], [5.47, 8.07, 8.41], [9.68, 2.09, 10.26], [13.19, 1.94, 10.13]], "Si": [[1.13, 13.58, 5.73], [5.15, 6.65, 6.52], [11.83, 11.77, 4.92], [5.78, 1.19, 11.74], [2.16, 4.06, 11.37], [11.58, 3.46, 10.93], [6.29, 11.52, 10.79], [2.52, 4.79, 1.28], [3.73, 8.35, 1.64], [12.72, 13.63, 10.27], [4.69, 10.04, 0.15], [13.82, 13.52, 2.19], [11.35, 1.33, 6.74], [13.17, 13.63, 4.41], [6.17, 13.01, 12.57], [5.27, 9.99, 5.1], [10.0, 10.33, 10.7], [2.5, 0.79, 9.23], [0.08, 9.56, 10.63], [1.83, 0.75, 2.22], [1.39, 1.92, 10.91], [3.53, 4.14, 13.28], [7.67, 9.11, 8.89], [4.71, 2.15, 13.61], [12.85, 12.15, 8.44], [7.69, 2.52, 11.5], [1.43, 1.37, 7.19]], "Te": [[0.29, 5.64, 11.8], [6.63, 12.03, 5.02], [5.84, 13.92, 7.62], [11.49, 1.56, 4.26], [12.81, 9.53, 5.43], [6.07, 4.32, 6.51], [1.55, 7.11, 1.24], [3.53, 7.43, 10.22], [8.46, 12.87, 13.86], [7.05, 4.77, 10.58], [11.87, 0.54, 0.92], [10.72, 12.83, 7.08], [8.9, 4.41, 3.58], [8.99, 6.23, 13.83], [6.75, 9.74, 1.76], [2.4, 3.25, 5.86], [10.15, 11.51, 3.06], [3.19, 9.97, 3.61], [3.14, 13.91, 4.17], [12.65, 5.75, 5.01], [11.97, 7.44, 2.35], [10.26, 13.67, 10.83], [6.83, 1.32, 3.14], [9.17, 2.44, 7.62], [2.58, 7.1, 5.83], [6.02, 9.37, 12.06], [8.85, 2.68, 13.72], [11.65, 5.48, 9.26], [12.95, 8.74, 12.78], [9.18, 7.88, 10.49], [0.1, 11.09, 1.58], [9.06, 9.59, 6.69], [4.2, 4.59, 3.13], [0.66, 3.16, 2.22], [5.02, 6.15, 13.31]]}}, "density": {"method": "The volume that VASP's r²SCAN+rVV10 gave after the learned potential's quench.", "known_error": "It was about 4% under the measured density in 32 chalcogenide glasses and films.", "g_per_cm3": 4.82}, "thermal_conductivity": {"method": "Calculated by the harmonic theory of Allen and Feldman, in r²SCAN+rVV10 without spin, by our plane-wave PAW DFT code. That relaxed the cell's atoms again at its volume, to 0.003 eV/Å, and found its force constants by perturbation theory, at 300 eV and Γ. They were interpolated to 4×4×4 wavevectors. The long-ranged forces of the Born charges are left out in this cell, where the filled and empty levels at that k-point, which may be a defect's, lie within 0.5 eV, and the levels there are smeared by 0.05 eV. A mode's diffusivity sums its couplings to the others by the heat flux, and we gave that sum's delta function a Gaussian's standard deviation of 0.48 meV, which is four spacings of the lower half of the modes. The modes have Bose–Einstein statistics, and the structure is frozen at every temperature. Anharmonicity, the long free paths of sound waves, any electrons' heat and a film's interfaces are left out.", "known_error": "It usually reads low, and it failed its check on changes. For about 35 chalcogenide glasses and films at room temperature, it gave a median of about 0.75 of the measured value, and 0.6 to 1.15 for eight in ten. Most bulk selenides read about 0.7, as did Ge₂Sb₂Te₅, the best-measured film, while one laboratory's films and two Te-rich glasses mostly read high. It followed the changes among bulk Ge–Ga–Se glasses, but among like tellurides it did worse than assuming none. Other temperatures are unchecked, and many such glasses soften or crystallise below 600 K.", "at_300_k_w_per_m_k": 0.186, "along_x_y_and_z_at_300_k_w_per_m_k": [0.173, 0.194, 0.191], "by_temperature_w_per_m_k": {"100 K": 0.163, "150 K": 0.176, "200 K": 0.181, "250 K": 0.184, "300 K": 0.186, "400 K": 0.188, "500 K": 0.188, "600 K": 0.189}}, "run_times": ["r²SCAN+rVV10 relaxation, perturbation theory and Allen–Feldman sums in our DFT code (100 atoms): 724 s on 16 vCPUs (AMD EPYC)."]}